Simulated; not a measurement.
{"formula": "Al2Se3", "space_group": "Cc", "property": "band gap under pressure", "method": {"name": "r²SCAN, from cells of slightly less and more volume with the shape and atoms relaxed, at 0 K", "program": "dft", "known_error": "In our tests of r²SCAN on nine mostly stiff crystals without moments, the gap's dE/d ln V was on average 1.0 eV from the measured one and its dE/dP 7 meV per GPa, though a soft crystal's error per GPa can be many times that."}, "notes": ["The remaining notes are on the crystal's structure and ground state.", "The gap in r²SCAN is typically 20 to 30% too narrow, by our tests."], "values": {"gap_slope_with_pressure_meV_per_GPa": 76.9, "gap_slope_with_log_volume_eV": -2.46, "least_direct_gap_slope_with_log_volume_eV": -2.23, "hydrostatic_bulk_modulus_GPa": 32.1}, "structure": {"cell": {"a": 11.824, "b": 6.78, "c": 7.392, "beta": 121.09}, "sites": [["Al", "4a", 0, 0.0657, 0], ["Al", "4a", 0.1589, 0.4035, 0.4879], ["Se", "4a", 0.0292, 0.4139, 0.1035], ["Se", "4a", 0.2021, 0.0889, 0.6288], ["Se", "4a", 0.3628, 0.4112, 0.1152]], "relaxed_in": "r²SCAN", "starting_structure": "a measured one from the Crystallography Open Database"}, "ground_state": {"method": "r²SCAN", "program": "dft", "energy_above_hull_meV_per_atom": 0, "band_gap_eV": 2.52, "magnetic_order": "none"}, "notes_on_the_results": {"notes": ["With 2% less and more volume (steps of 0.02 in ln V), and the shape and atoms relaxed, the pressure changes by +0.68 and −0.60 GPa, which is a bulk modulus of 32.1 GPa. Each 1% of volume changes a by 0.43%, b by 0.36% and c by 0.21%, and the angles too.", "The r²SCAN gap changes by +50 meV when squeezed and by −48 meV when stretched, so dE/d ln V is −2.46 eV and dE/dP is 76.9 meV per GPa.", "The least direct gap changes by +46 meV when squeezed and by −44 meV when stretched, so its dE/d ln V is −2.23 eV and its dE/dP is 69.7 meV per GPa."]}, "run_times": {"this_property": ["r²SCAN relaxation in a fixed cell, 9 runs (10 atoms, 144 k-points): from 13 s (2 steps) to 29 s (5 steps) on 16 vCPUs (AMD EPYC), summing to 3.0 min.", "r²SCAN single point with band energies, 3 runs (10 atoms, 36 k-points): from 17 s to 18 s (both of those: bands at 52 k-points) on 4 vCPUs (AMD EPYC), summing to 53 s.", "Together these used 52 vCPU-minutes."]}}